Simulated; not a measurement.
{"formula": "Ag2GaAsSe4", "space_group": "I-4", "property": "effective masses", "method": {"name": "r²SCAN+rVV10 without spin–orbit coupling or phonons, as the bare bands' conductivity masses, averaged over each edge's carriers at 300 K", "program": "The DFT code and BoltzTraP2 26.3.1", "known_error": "In our tests against HSE06 with spin–orbit coupling, r²SCAN's mean masses were 8% off for the electrons of 12 semiconductors and 13% off for the holes of nine, which were mostly too light."}, "notes": ["A carrier's mass is the harmonic mean over directions.", "The distance to the next band is the least at one k-point, among the states within 0.1 eV of the edge.", "Coordinates of k are in the reciprocal axes of the conventional cell.", "The remaining notes are on the crystal's structure and ground state.", "r²SCAN+rVV10 puts Cu's and Ag's filled d levels too high, so such a compound's gap is typically 0.6 to 1.1 eV too narrow, and can close."], "structure": {"cell": {"a": 6.037, "c": 11.434}, "sites": [["Ag", "2a", 0, 0, 0], ["Ag", "2c", 0, 0.5, 0.25], ["Ga", "2b", 0, 0, 0.5], ["As", "2d", 0, 0.5, 0.75], ["Se", "8g", 0.2325, 0.2355, 0.6188]], "relaxed_in": "r²SCAN+rVV10", "starting_structure": "a calculated one from the Alexandria database"}, "values": {"electron_mass_mₑ": 0.58, "electron_masses_by_direction_mₑ": {"in the ab plane": 0.69, "along c": 0.44}, "electron_density_of_states_mass_mₑ": 0.94, "effective_density_of_conduction_states_at_300_K_per_cm3": 2.3e+19, "conduction_bottom_at": "zone-boundary point k = (0.5, 0.5, 0)", "distance_to_the_next_conduction_band_eV": 0.43, "hole_mass_mₑ": 0.76, "hole_masses_by_direction_mₑ": {"in the ab plane": 0.66, "along c": 1.1}, "hole_density_of_states_mass_mₑ": 1.9, "effective_density_of_valence_states_at_300_K_per_cm3": 6.7e+19, "valence_top_at": "near k = (0.33, 0.06, 0)", "distance_to_the_next_valence_band_eV": 0.64}, "ground_state": {"method": "r²SCAN+rVV10", "program": "dft", "energy_above_hull_meV_per_atom": 126, "magnetic_order": "none"}, "run_times": {"this_property": ["r²SCAN+rVV10 single point with band energies, 2 runs (8 atoms, 4×4×4 k-mesh): 10 s (bands at 1 k-point) and 15 s (bands at 39 k-points) on 4 vCPUs (AMD EPYC).", "r²SCAN+rVV10 single point with band energies, 5 runs (8 atoms, 4×4×4 k-mesh): from 13 s (bands at 143 k-points) to 19 s (bands at 266 k-points) on 16 vCPUs (AMD EPYC), summing to 78 s.", "BoltzTraP2, band interpolation and Boltzmann transport (8 atoms, 4 bands, 672 irreducible k-points): 24 s on 4 vCPUs (AMD EPYC).", "Together these used 24 vCPU-minutes."]}}